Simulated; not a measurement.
{"formula": "In7AlAs8", "space_group": "F-43m", "property": "a calculation that gave no result", "of": {"calculation": "a search for hops in a learned potential", "settings": {"ion": "As", "by": "interstitial"}}, "method": {"name": "a search for hops in a learned potential, for the crystal as relaxed in r²SCAN+rVV10", "program": "UPET 0.3.1, and the DFT code"}, "caution": "Some of these results are doubtful; see the notes after them.", "structure": {"cell": {"a": 12.055}, "sites": [["In", "4a", 0, 0, 0], ["In", "24g", 0.0007, 0.25, 0.25], ["Al", "4b", 0.5, 0.5, 0.5], ["As", "16e", 0.3804, 0.3804, 0.3804], ["As", "16e", 0.875, 0.875, 0.875]], "relaxed_in": "r²SCAN+rVV10", "starting_structure": "an ordered model of a disordered alloy, made by putting other elements into a structure from the Materials Project or the Crystallography Open Database and relaxing it with the learned potential PET-OMat"}, "ground_state": {"method": "r²SCAN+rVV10", "program": "dft", "energy_above_hull_meV_per_atom": 8, "magnetic_order": "none"}, "notes_on_the_results": {"notes": ["No barrier is given for interstitial As, since the search in the learned potential failed to reach the saddle of a hop that may decide the barrier, and a second search, in PET-OMat, gave no sound path either. So DFT had no sound path to calculate. The search ran in the learned potential PET-MAD, in a supercell of 64 atoms that repeats every 12.1 Å, with the crystal's lattice held. The interstitial and its saddles were then relaxed again in a cell of 256 atoms (20.9 Å), whose energies are given. The potential has no notion of charge. The interstitial can rest in several forms. Form A is a pair of As atoms 2.38 Å apart that share one As1 site. Form B, which is 0.05 eV higher, is at (0.03, 0.58, 0.10), with 1 Al at 2.32 Å and 2 As at 2.39 to 2.62 Å. Form C, which is 0.11 eV higher, is at (0.15, 0.20, 0.07), with 2 As at 2.43 to 2.49 Å and 1 In at 2.50 Å (1 atom of In has moved 1.1 Å). Form D, which is 0.19 eV higher, is at (0.15, 0.55, 0.18), with 2 As at 2.43 to 2.48 Å and 1 In at 2.51 Å (1 atom of In has moved 1.1 Å). Energies are counted from the interstitial's lowest form. The interstitial's lowest hops are one from form B to form B, of 0.82 Å along ⟨110⟩, with its saddle at 0.12 eV; one from form A to form B, in which 2 atoms move together, by 1.35 and 1.27 Å, at 0.20 eV; one from form A to form C, in which 2 atoms move together, by 1.82 and 1.26 Å, at 0.46 eV; one from form A to form A, in which 3 atoms move together, by 2.02, 1.26 and 1.26 Å, at 0.71 eV; one from form C to form C, of 1.00 Å along ⟨110⟩, at 0.71 eV. Of 40 candidate hops, 20 were followed to a saddle, and 13 of those proved to be several hops in a row. As the potential relaxes them, without DFT, the hops that it followed to a saddle cross the crystal in all three directions at 0.71 eV, which is at best an upper limit. That figure doesn't count as a value. Halfway along, and roughly relaxed by the potential in the smaller cell, 2 hops whose saddles weren't reached lie at 0.33 eV and 0.34 eV. The search broke down there, so that is no result. Their bands had their highest images at 14.05 eV and 5.74 eV when given up, which is no result either. The search was then repeated with PET-OMat as the potential. As the potential relaxes them, without DFT, the hops that it followed to a saddle cross the crystal in all three directions at 0.59 eV, which is at best an upper limit. That figure doesn't count as a value. Halfway along, and roughly relaxed by the potential in the smaller cell, 3 hops whose saddles weren't reached lie at 0.26 eV, 0.35 eV and 0.47 eV. The search broke down there, so that is no result. Their bands had their highest images at 3.17 eV, 9.51 eV and 7.78 eV when given up, which is no result either. Every barrier, place, length and energy here, but the perfect crystal's, comes from structures that the learned potential relaxed and DFT didn't. Fixed settings of the search for hops, unless a run says otherwise: BFGS relaxes the defect's forms to 0.015 eV/Å or for 150 steps, whichever comes first. A band starts with 5 to 9 images between its ends, and has springs of 1 eV/Å² and the improved tangent. FIRE moves it to 0.3 eV/Å or for 25 steps, and then, with its top image climbing and looser limits for the others, to 0.04 eV/Å or for 80 steps. A band that passes a resting place is split there. A top image that hasn't settled is then moved on its own, by BFGS. A hop is given up if its ends relax to other places, if over 0.12 eV/Å is left on its top image, or if an atom jumps over 2.2 Å between images. In a larger cell BFGS relaxes each form and saddle to 0.01 eV/Å or for 110 steps, with a saddle kept from moving along its band. Any band still running 120 minutes into the search is stopped, and so is any relaxation at 180 minutes. Within one search, any second potential only recalculates the energies, with no atom moved, and its figures aren't given here.", "In hindsight, the atoms don't move in step in the hop whose moves are 1.35 and 1.27 Å, though they're said to move together. At the top of its path, at least one of them has under a third of the fastest one's pace, for the length of its move.", "The remaining notes are on the crystal's structure and ground state.", "In r²SCAN+rVV10, a gap as narrow as this crystal's is often half the real one, or less."]}, "run_times": {"this_calculation": ["The learned potential PET-MAD, relaxations and nudged elastic bands for an interstitial's hops (65 atoms, at least 20 paths, minima and saddles relaxed again with 257 atoms): 64 min on 16 vCPUs (AMD EPYC).", "The learned potential PET-OMat, relaxations and nudged elastic bands for an interstitial's hops (65 atoms, at least 23 paths, minima and saddles relaxed again with 257 atoms): 34 min on 16 vCPUs (Intel Xeon).", "Together these used 26 vCPU-hours."]}}